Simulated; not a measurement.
{"formula": "La3Pt2Ge4", "space_group": "C2/m", "property": "orbital make-up of the electronic states", "method": {"name": "r²SCAN, with Löwdin's projections of the states", "program": "our DFT code", "known_error": "In our tests on 61 crystals, our DFT code and VASP agreed within 0.05 eV on a centre and 1 point on a share nine times in ten, but another choice of orbitals often changes a share by 10 to 60% of itself, and typically moves a centre by 0.1 eV, or by 0.3 for an early metal's d and 0.7 for a metal's p."}, "notes": ["Our DFT code projects the states on free atoms' orbitals, made orthogonal by Löwdin's method, and our own script averages over energy, so counts and shares are approximate.", "A shell's centre is the mean energy of the middle 80% of its filled states, over all its element's atoms, and its marks are the means around their 10% and 90% points. Its count includes its share of the bonds, so a formally empty shell has one too.", "Energies are from the Fermi level, and states are counted down to −12 eV, or −17 for La 5d, Ge 4s and Ge 4p. A shell may have gaps between its marks, so its centre is a mean and needn't be a level. Weight in a distant band can pull a mark far out, and the centre too.", "Densities of states are of both spins, and are converged to about 5%, except beside narrow peaks and in dips. Those at the Fermi level are averaged over about 0.1 eV, so beside a steep edge they take in its tail.", "The rest of the states lies in shells that aren't named, such as most elements' outer s, or in no orbital, as between the atoms. Most metals' empty p shells aren't projected on, so their neighbours' counts and shares take in part of that weight.", "The d shell of La is wide enough to take in part of the neighbours' states, so its weight in the filled states and at the Fermi level can be too high.", "The f shell of La is empty in the free atom, so its count is mixed in from other states, and its weight in the filled states and at the Fermi level depends much on the projection.", "These states are calculated without spin–orbit coupling, which would split Pt 5d."], "caution": "The crystal's structure or ground state is in some doubt; see the notes after the results.", "values": {"filled_shells": {"La 5d": {"electrons_per_atom": 2.1, "centre_eV": -2.52, "lower_mark_eV": -7.8, "upper_mark_eV": -0.4}, "La 4f": {"electrons_per_atom": 0.2, "centre_eV": -1.84, "lower_mark_eV": -5.3, "upper_mark_eV": -0.2}, "Pt 5d": {"electrons_per_atom": 8.9, "centre_eV": -3.72, "lower_mark_eV": -5.2, "upper_mark_eV": -2.0}, "Ge 4s": {"electrons_per_atom": 1.4, "centre_eV": -8.71, "lower_mark_eV": -10.3, "upper_mark_eV": -3.6}, "Ge 4p": {"electrons_per_atom": 2.8, "centre_eV": -2.91, "lower_mark_eV": -5.9, "upper_mark_eV": -0.7}}, "states_at_the_fermi_level_per_eV_per_atom": 0.49, "mean_states_per_eV_per_atom_in_ranges_from_the_fermi_level": {"−1.5 to 0 eV": 0.58, "−0.3 to 0 eV": 0.41, "0 to 0.3 eV": 0.57, "0 to 1.5 eV": 0.52}, "shares_at_the_fermi_level_percent": {"La 5d": 44, "Ge 4p": 30, "Pt 5d": 12, "La 4f": 6, "Ge 4s": 2, "the rest": 5}, "states_at_the_fermi_level_per_eV_per_atom_of_its_element": {"La 5d": 0.65, "La 4f": 0.095, "Pt 5d": 0.26, "Ge 4s": 0.027, "Ge 4p": 0.34}}, "structure": {"cell": {"a": 11.365, "b": 4.389, "c": 8.765, "beta": 110.7}, "sites": [["La", "2a", 0, 0, 0], ["La", "4i", 0.3824, 0, 0.3197], ["Pt", "4i", 0.3329, 0, 0.6887], ["Ge", "4i", 0.1247, 0, 0.414], ["Ge", "4i", 0.2757, 0, 0.9366]], "relaxed_in": "r²SCAN", "starting_structure": "a calculated one from the Alexandria database"}, "ground_state": {"method": "r²SCAN", "program": "our DFT code", "energy_above_hull_meV_per_atom": 85, "magnetic_order": "none"}, "notes_on_the_results": {"notes": ["Within 1.5 eV of the Fermi level the density of states, per eV and atom and averaged over about 0.1 eV, is highest (0.78) at −1.00 eV. Within 1.5 eV of the Fermi level it is lowest (0.39) at −0.15 eV.", "The remaining notes are on the crystal's structure and ground state.", "Started from a learned potential's guess instead, DFT relaxes the crystal into another form, with space group C2/m and 23.30 Å³ per atom, which is 85 meV per atom lower.", "The crystal lies 85 meV per atom above another structure of this formula, one built by analogy with a form of Ac₃Pt₂Ge₄, in space group C2/m too but with its atoms arranged differently."]}, "run_times": {"this_property": ["Our DFT code, r²SCAN single point with density of states (9 atoms, 405 k-points, 2,048-point k-mesh for the density of states): 88 s on 16 vCPUs (Intel Xeon)."]}}